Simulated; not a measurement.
{"formula": "Y6TeO12", "space_group": "R-3", "property": "a calculation that gave no result", "of": {"calculation": "a search for hops in a learned potential", "settings": {"ion": "Y", "by": "interstitial"}}, "method": {"name": "a search for hops in a learned potential, for the crystal as relaxed in r²SCAN", "program": "UPET 0.3.1, and the DFT code"}, "notes": ["The remaining notes are on the crystal's structure and ground state.", "The gap in r²SCAN is typically 20 to 30% too narrow, by our tests."], "structure": {"cell": {"a": 9.784, "c": 9.333}, "sites": [["Y", "18f", 0.0415, 0.2532, 0.6441], ["Te", "3a", 0, 0, 0], ["O", "18f", 0.0318, 0.2241, 0.4011], ["O", "18f", 0.0408, 0.185, 0.8888]], "relaxed_in": "r²SCAN", "starting_structure": "a calculated one from the Materials Project"}, "ground_state": {"method": "r²SCAN", "program": "dft", "energy_above_hull_meV_per_atom": 0, "magnetic_order": "none"}, "notes_on_the_results": {"notes": ["No barrier is given for interstitial Y, since the search in the learned potential failed to reach the saddle of a hop that may decide the barrier, and a second search, in PET-OMat, gave no sound path either. So DFT had no sound path to calculate. The search ran in the learned potential PET-MAD, in a supercell of 57 atoms that repeats every 9.3 Å, with the crystal's lattice held. The interstitial and its saddles were then relaxed again in a cell of 171 atoms (13.5 Å), whose energies are given. The potential has no notion of charge. The interstitial can rest in several forms. Form A is at (0.00, 0.00, 0.23), with 6 O at 2.25 to 2.31 Å, 1 Te at 2.68 Å and 3 Y at 2.93 Å. Form B, which is 0.54 eV higher, is at (0.00, 0.00, 0.50), with 6 O at 2.17 Å and 6 Y at 2.95 to 3.00 Å. Form C, which is 1.30 eV higher, is at (0.45, 0.16, 0.48), with 5 O at 2.08 to 2.41 Å, 2 more O at 2.62 to 2.73 Å, 1 Te at 2.77 Å and 5 Y at 2.85 to 3.15 Å. Energies are counted from the interstitial's lowest form. The interstitial's lowest hops are one from form A to form B, of 2.62 Å along c, with its saddle at 1.38 eV (2.43 in the smaller cell); one from form A to form C, of 2.05 Å, at 2.03 eV; one from form B to form C, in which 2 atoms move together, by 2.70 and 2.65 Å, at 2.41 eV; one from form A to form C, in which 2 atoms move together, by 2.58 and 2.57 Å, at 2.58 eV; one from form C to form C, of 3.93 Å, at 3.01 eV. Of 40 candidate hops, 18 were followed to a saddle, and 12 of those proved to be several hops in a row. The search dropped 3 of the 40 beforehand, for lying over about 5 eV halfway or for sliding to another resting place. As the potential relaxes them, without DFT, the hops that it followed to a saddle cross the crystal in all three directions at 2.41 eV, which is at best an upper limit. That figure doesn't count as a value. Halfway along, and roughly relaxed by the potential in the smaller cell, one hop whose saddle wasn't reached lies at 1.63 eV. The search broke down there, so that is no result. Its band had its highest image at 4.22 eV when given up, which is no result either. The search was then repeated with PET-OMat as the potential. As the potential relaxes them, without DFT, the hops that it followed to a saddle cross the crystal along c at 1.66 eV, which fails a check and may be far off. That figure doesn't count as a value. Halfway along, and roughly relaxed by the potential in the smaller cell, one hop whose saddle wasn't reached lies at 1.56 eV. The search broke down there, so that is no result. Its band had its highest image at 3.12 eV when given up, which is no result either. Every barrier, place, length and energy here, but the perfect crystal's, comes from structures that the learned potential relaxed and DFT didn't. Fixed settings of the search for hops, unless a run says otherwise: BFGS relaxes the defect's forms to 0.015 eV/Å or for 150 steps, whichever comes first. Each hop is first relaxed halfway along, in up to 5 of the roomiest ways past the atoms in between. Only hops that may bear on a barrier, and a few more, get a band, by one of those ways. Another way gets one only if its middle lies below that band's top, so a lower way can be missed. A band starts with 5 to 9 images between its ends, and has springs of 1 eV/Å² and the improved tangent. FIRE moves it to 0.3 eV/Å or for 25 steps, and then, with its top image climbing and looser limits for the others, to 0.04 eV/Å or for 80 steps. A band that passes a resting place is split there. A top image that hasn't settled is then moved on its own, by BFGS. A hop is given up if its ends relax to other places, if over 0.12 eV/Å is left on its top image, or if an atom jumps over 2.2 Å between images. In a larger cell BFGS relaxes each form and saddle to 0.01 eV/Å or for 110 steps, with a saddle kept from moving along its unstable mode, or along its band if none is found. It counts as lost there if its fastest atom's distance to one of its 4 nearest neighbours changes by over 0.3 Å. Any band still running 120 minutes into the search is stopped, and so is any relaxation at 180 minutes. Fixed settings of the denser bands in PET-MAD: up to 12 hops that still have no saddle, and may decide the easiest path or the barrier that was asked for, get such bands from two starts, and keep the lower. Those have 7 to 35 images between their ends, whatever number the run has set, and springs of 5 eV/Å². FIRE moves them whole for up to 250 steps, and only then do their top images climb, by BFGS. They are given up 220 minutes into the search, and in this potential the search's other two limits on time are 180 minutes longer than usual. Within one search, any second potential only recalculates the energies, with no atom moved, and its figures aren't given here."]}, "run_times": {"this_calculation": ["The learned potential PET-MAD, relaxations and nudged elastic bands for an interstitial's hops, then single points of the smaller cell in PET-OMat (58 atoms, at least 18 paths, minima and saddles relaxed again with 172 atoms): 4.3 h on 16 vCPUs (Intel Xeon).", "The learned potential PET-OMat, relaxations and nudged elastic bands for an interstitial's hops, then single points of the smaller cell in PET-MAD (58 atoms, at least 7 paths, minima and saddles relaxed again with 172 atoms): 4.2 h on 16 vCPUs (AMD EPYC).", "Together these used 136 vCPU-hours."]}}